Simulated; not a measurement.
{"formula": "Sr3(BO3)P", "space_group": "P6_3/mmc", "property": "electronic permittivity and Born charges", "method": {"name": "HSE06 perturbation theory, with the ions held, on the structure from r²SCAN", "program": "dft", "known_error": "In our tests of HSE06 on 19 crystals without moments, the electronic permittivity was typically 2% from the measured one, and at worst 35% too low."}, "notes": ["The indices and the reflectance, at normal incidence, hold well below the gap and above the vibrations, and the polarisability is by Clausius and Mossotti's relation. A single permittivity is a mean over directions, and the single index and the reflectance follow from the mean electronic permittivity. The principal indices are listed lowest first, and the birefringence is their spread.", "Tensors have x along a and y in the plane of a and b, and a Born tensor is that of the atom at its site's listed position, with a row for each direction of the field. An element's sites are numbered in the structure's order.", "The structure's stability wasn't tested in HSE06.", "The remaining notes are on the crystal's structure and ground state.", "The gap in r²SCAN is typically 20 to 30% too narrow, by our tests."], "values": {"electronic_permittivity": 4.29, "refractive_index": 2.07, "principal_refractive_indices": [2.01, 2.101, 2.101], "birefringence": 0.091, "reflectance_below_the_gap": 0.122, "electronic_polarisability_Å3_per_formula_unit": 19.1, "electronic_permittivity_tensor": [[4.41, 0, 0], [0, 4.41, 0], [0, 0, 4.04]], "born_charges_e": [{"site": "Sr1", "mean": 2.38, "tensor": [[2.25, 0, 0], [0, 2.25, 0], [0, 0, 2.64]]}, {"site": "Sr2", "mean": 2.32, "tensor": [[2.33, 0, 0], [0, 2.33, 0], [0, 0, 2.31]]}, {"site": "B", "mean": 2.28, "tensor": [[3.1, 0, 0], [0, 3.1, 0], [0, 0, 0.64]]}, {"site": "P", "mean": -2.7, "tensor": [[-2.79, 0, 0], [0, -2.79, 0], [0, 0, -2.53]]}, {"site": "O", "mean": -2.2, "tensor": [[-2.07, 0, 0], [0, -2.75, 0], [0, 0, -1.79]]}]}, "structure": {"cell": {"a": 5.262, "c": 12.742}, "sites": [["Sr", "2b", 0, 0, 0.25], ["Sr", "4f", "1/3", "2/3", 0.6009], ["B", "2c", "1/3", "2/3", 0.25], ["P", "2a", 0, 0, 0], ["O", "6h", 0.4845, 0.969, 0.25]], "relaxed_in": "r²SCAN", "starting_structure": "a measured one from the Crystallography Open Database"}, "ground_state": {"method": "r²SCAN", "program": "dft", "energy_above_hull_meV_per_atom": 0, "magnetic_order": "none"}, "notes_on_the_results": {"notes": ["The field's k-mesh was a little too coarse. So the response is corrected by two thirds of the change that r²SCAN shows from that mesh to a converged one, since HSE06's electronic permittivity changed by about that share in our tests. Uncorrected, its mean is 4.27."]}, "run_times": {"this_property": ["HSE06 single point (16 atoms, 32 k-points): 21 s on 16 vCPUs (AMD EPYC).", "HSE06 DFPT permittivity and Born charges with their ground state (16 atoms, 32 k-points): 4.0 min on 16 vCPUs (AMD EPYC).", "r²SCAN DFPT permittivity and Born charges with their ground state, 2 runs (16 atoms): 44 s (32 k-points) and 2.1 min (75 k-points, 144-point k-mesh for the field's response in a reduced basis) on 16 vCPUs.", "Together these used 1.9 vCPU-hours."]}}